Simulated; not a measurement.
{"property": "XPS core-level shifts at a defect", "host": "SiGe, ordered as zinc blende (the real alloy is random)", "formula": "SiGe", "space_group": "F-43m", "defect": "an interstitial Ni", "symbol": "Ni_i(0)", "charge": 0, "series": ["Core-level shifts of the host's atoms around an interstitial guest in SiGe, ordered as zinc blende (the real alloy is random)"], "method": "Every value is calculated by DFT, and not measured, in the plane-wave PAW program VASP 6.6.1. The cell has 216 sites, on a lattice from r²SCAN in our DFT code, with one mean-value k-point, a cutoff of 410 eV, a finer grid for the density than usual and the PAW files Ge_GW, Ni and Si_GW. The Ge that gets a hole has Ge_d_GW instead, whose d shell is in the valence, both with the hole and without, but not in the relaxation or the table of atoms. The start is the lowest state of this charge in an earlier search of many sites, shapes and spins, in r²SCAN and HSE06. Its relaxation is in the meta-GGA r²SCAN, as a closed shell. That state's bonds, charges and core levels are used to choose at most three atoms, within 5.5 Å of the defect. On that structure, r²SCAN, the screened hybrid HSE06 and the GGA PBEsol give each one's binding energy as the difference of two total energies (ΔSCF), without and with a whole core hole. Its electron leaves the cell, the valence electrons relax, and the atoms and the other core electrons are held. The hole has no spin, and there is no spin–orbit coupling. Such an energy holds a constant of the PAW file, so only its shift is given, from a reference in the same supercell. Our own code aligns each cell with the perfect one by its far atoms' core levels, and takes out the potential of a charged defect's images, as Kumagai and Oba's point charges (Phys. Rev. B 89, 195205) in the crystal's calculated static permittivity. Bader charges are from critic2, with the smooth valence density summed in the whole density's basins, so they can differ from all-electron ones. The warm-ups start from neutral atoms' density, which in a charged cell draws a harmless warning from VASP's mixer (BRMIX).", "definitions": "A positive shift is to a higher binding energy. It's that between two peaks of one sample, with one Fermi level, in the limit of few defects. A defect that moves the Fermi level also moves all the peaks together, which isn't counted. A charged defect's own potential is counted, with no screening by free carriers or by a nearby defect of the other sign. The initial-state part is from the Kohn–Sham core level in the ground state, and the screening part is the rest, which is negative where the electrons screen the hole better than at the reference. The final state is the one that an SCF with a closed shell reached, and there are no satellites, widths or intensities. Few atoms lie beside a dilute defect, so a shift doesn't show that its peak could be seen. A small v is a vacancy.", "lab_check": "This method missed its lab check, whose mark was a mean miss of 25%. On 36 shifts of a host's atom with one or two known bonds changed, r²SCAN's mean miss was 0.63 eV, or 56% of the measured shifts' mean size (59% in HSE06 and 52% in PBEsol). Of the 34 that were measured at 0.3 eV or more, it gave 33 the right sign and 1 almost no shift, but it gave the smaller shift of Si–H in silicon the wrong sign. All are lines of O, C, Si, Ge or As, so no metal's line was checked, and none was measured at a lone defect in a bulk crystal. They are of the same bond at a surface, at an interface or in a film, where its strain, screening and charge differ. Our shift was too large in 13 of the 14 where our defect was charged (mostly O–H), and too small in 15 of the 22 where it was neutral. On 6 shifts between two forms of a guest, mostly in heavily doped or implanted samples, r²SCAN's mean miss was 2.55 eV (89%), with every sign right. Most of that miss is from two shifts in SiO₂ between forms of opposite charge, which it made about 2.5 times too large.", "known_error": "In our tests in r²SCAN, a cell about twice as large moved 35 shifts at 16 charged defects by a mean 0.02 eV (1.5% of their mean size) and at most 0.08, and 12 shifts at 6 neutral ones by a mean 0.04 eV (6%) and at most 0.15, at a deep defect in silicon. A cutoff of 600 eV with harder PAW files for the light elements moved 20 shifts by a mean 0.01 eV (0.7%). Like atoms' core levels in the perfect cells differ by up to 0.04 eV, and mostly by under 0.01, so a shift of under 0.1 eV means little. Searching 47 defects again, with three times the random moves, found a state that was over 0.1 eV lower at 5 of their 154 stable charges (3%), all in oxides.", "notes": ["Ni's own line isn't given, as this defect is the reference for Ni's other forms in this crystal.", "With one k-point, atoms that should be alike beside a deep defect in silicon can differ in their places and shifts, and the most shifted of them is the one given. This host's narrow gap probably gives it the same error.", "In our tests on a few gas molecules, the frozen core of this PAW file for Si made Si 2p shifts about 10% larger than all-electron ΔSCF's in PySCF with bonds to F or Cl, and about 20% with bonds to O."], "lines": [{"line": "Ge 2p", "atom": "Ge7", "which": "the Ge whose bonds the defect changes most, or one of several such, which is on or near a site of its own, 2.4 Å from the nearest part of the defect", "neighbours_in_r²SCAN": "4 Si at 2.39 to 2.46 Å and 1 Ni at 2.44 Å", "against": "the line of Ge in the perfect crystal", "shift_eV": {"r²SCAN": -0.03, "HSE06": -0.03, "PBEsol": -0.03}, "agreement_between_methods": "The three methods agree that it's within 0.1 eV of zero. They span 0.00 eV.", "parts_in_r²SCAN_eV": {"initial_state": 0.01, "screening": -0.04}, "alignment_and_images_included_in_r²SCAN_eV": 0.03, "reference_sites_in_r²SCAN": [{"neighbours": "4 Si at 2.40 Å", "Bader_charge_e": -0.35}]}, {"line": "Si 2p", "atom": "Si2", "which": "the Si whose bonds the defect changes most, or one of several such, which is on or near a site of its own, 2.3 Å from the nearest part of the defect", "neighbours_in_r²SCAN": "1 Ni at 2.30 Å and 4 Ge at 2.39 to 2.46 Å", "against": "the line of Si in the perfect crystal", "shift_eV": {"r²SCAN": -0.05, "HSE06": -0.05, "PBEsol": -0.05}, "agreement_between_methods": "The three methods agree that it's within 0.1 eV of zero. They span 0.00 eV.", "parts_in_r²SCAN_eV": {"initial_state": -0.03, "screening": -0.02}, "alignment_and_images_included_in_r²SCAN_eV": 0.03, "reference_sites_in_r²SCAN": [{"neighbours": "4 Ge at 2.40 Å", "Bader_charge_e": 0.35}]}], "structure_in_r²SCAN": {"shape": "One Ni lies between the sites, with 3 Si at 2.30 Å and 3 Ge at 2.43 to 2.44 Å.", "largest_force_eV_per_Å": 0.03, "triplet_above_the_closed_shell_at_this_structure_and_k_point_eV": 0.95, "nearest_and_most_shifted_atoms": {"columns": "atom, x, y and z (Å from the defect's middle), and initial-state shift (eV; Ge 2p and Si 2p) from its own site in the perfect crystal, or for one of the defect's own atoms from its reference. The initial-state shifts of Ge are rough here, with the d shell frozen, which has moved them by up to 0.6 eV, or more than their size", "rows": ["Ni1 0.000 0.000 0.000 –", "Si2 0.872 -1.939 0.872 -0.03", "Si3 0.868 0.875 -1.941 -0.01", "Si4 -1.944 0.880 0.871 -0.01", "Ge5 2.315 -0.524 -0.521 -0.01", "Ge6 -0.525 -0.520 2.316 +0.00", "Ge7 -0.526 2.320 -0.524 -0.02", "Si8 -1.899 -1.892 -1.896 +0.02", "Ge9 -0.522 -3.310 -0.521 -0.03", "Ge10 -0.524 -0.517 -3.313 -0.02", "Ge11 -3.315 -0.516 -0.519 -0.02", "Si12 3.656 0.877 0.872 -0.01", "Si13 0.869 0.876 3.661 -0.02", "Si14 0.869 3.664 0.874 -0.02", "Ge15 2.243 2.250 2.248 +0.02", "Si16 3.630 -1.927 -1.931 +0.07", "Si17 -1.933 -1.925 3.634 +0.07", "Si18 -1.932 3.639 -1.931 +0.06", "Ge19 2.266 -3.290 2.271 +0.05", "Ge20 2.266 2.271 -3.290 +0.06", "Ge21 -3.294 2.273 2.271 +0.05"]}, "primitive_cell_Å": ["2.7734 -2.7734 0.0000", "-2.7734 0.0000 -2.7734", "2.7734 2.7734 0.0000"], "supercell_matrix": [[3, 6, 3], [3, 0, 3], [3, 0, -3]], "nearest_image_Å": 16.6}, "run_times": ["r²SCAN relaxation in VASP, with core levels and a triplet's single point (217 atoms): 2,142 s on 16 vCPUs (AMD EPYC).", "r²SCAN relaxation of the perfect cell in VASP, with core levels (216 atoms): 697 s on 16 vCPUs (AMD EPYC).", "r²SCAN single point in VASP, and its Bader charges in critic2, 2 runs (216 to 217 atoms): 859 to 1,378 s each on 16 vCPUs (AMD EPYC).", "r²SCAN single points without a core hole and with each, in VASP, from a semilocal warm-up, 4 runs (216 to 217 atoms): 925 to 1,224 s each on 16 vCPUs (AMD EPYC, Intel Xeon).", "HSE06 single point without a core hole, in VASP, from a semilocal warm-up, 4 runs (216 to 217 atoms): 1,631 to 2,403 s each on 16 vCPUs (AMD EPYC, Intel Xeon).", "HSE06 single point with a core hole, in VASP, from a semilocal warm-up, 4 runs (216 to 217 atoms): 1,538 to 2,365 s each on 16 vCPUs (AMD EPYC).", "PBEsol single points without a core hole and with each, in VASP, from a semilocal warm-up, 4 runs (216 to 217 atoms): 280 to 654 s each on 16 vCPUs (AMD EPYC, Intel Xeon).", "PBEsol single point without a core hole, in VASP, from a semilocal warm-up (216 atoms): 227 s on 16 vCPUs (Intel Xeon)."]}